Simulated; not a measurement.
{"formula": "CsPb2NpCl8", "space_group": "P-1", "property": "magnetic ground state among collinear orders", "method": {"name": "r²SCAN+rVV10", "program": "dft", "known_error": "On compounds of Ce, Yb and the actinides in our tests, it told rightly whether a magnet has a net moment or is an antiferromagnet in 29 of 41, and gave moments to 30 of 43 that have no magnetic order."}, "notes": ["The moments are spins alone, and a site's is that within a sphere whose radius is about 0.4 of its atom's shortest bond.", "The values with spin–orbit coupling rest on a further run, with no atom moved and the spins started along c. All the others leave it out. A small change in an actinide's spin doesn't show that the coupling matters little.", "A partly filled 5f shell has several states in r²SCAN, and a calculation can end in one that is up to 0.1 eV per atom above the lowest, with another gap and another ranking of the magnetic orders.", "The moments on neptunium are the spins alone, without the orbital moment, which opposes the spin and is usually as large or larger. The real moments on neptunium, and their order, may be quite different, or they may vanish.", "r²SCAN puts the filled 5f levels of neptunium too high and the empty ones too low, so the real gap may be much wider than r²SCAN's, as it was by 1.5 to 2 eV in our tests of three dioxides.", "With spin–orbit coupling a gap in r²SCAN+rVV10 is usually too narrow, so it needn't be nearer the real one than the gap without."], "caution": "Some of these results are doubtful; see the notes after them.", "values": {"magnetic_order": "ferromagnetic", "kind_of_order_is_decided_in_this_method": false, "net_moment_μB_per_formula_unit": 4.0, "magnetisation_T": 0.12, "site_moments_μB": {"Np": 3.67}, "with_spin_orbit": {"sizes_of_spin_moments_μB": {"Np": 3.53}, "net_spin_moment_μB_per_formula_unit": 3.88}, "without_it_on_the_same_k_points": {"sizes_of_spin_moments_μB": {"Np": 3.67}, "net_spin_moment_μB_per_formula_unit": 4.0}, "list_of_orders": [{"order": "spins opposed in all of the Np–Np pairs at 6.39 Å, all at 6.63 Å and none at 9.29 Å", "energy_meV_per_magnetic_atom": -0.9}, {"order": "spins opposed in all of the Np–Np pairs at 6.39 Å, none at 6.63 Å and all at 9.29 Å", "energy_meV_per_magnetic_atom": -0.5}, {"order": "spins opposed in all of the Np–Np pairs at 6.39 Å, all at 6.63 Å and all at 9.29 Å", "energy_meV_per_magnetic_atom": -0.5}, {"order": "spins opposed in none of the Np–Np pairs at 6.39 Å, none at 6.63 Å and all at 9.29 Å", "energy_meV_per_magnetic_atom": -0.3}, {"order": "parallel spins", "energy_meV_per_magnetic_atom": 0}]}, "structure": {"cell": {"a": 6.627, "b": 6.388, "c": 9.288, "alpha": 83.07, "beta": 81.25, "gamma": 89.92}, "sites": [["Cs", "1a", 0, 0, 0], ["Pb", "2i", 0.5129, 0.5268, 0.2408], ["Np", "1b", 0, 0, 0.5], ["Cl", "2i", 0.2485, 0.8418, 0.693], ["Cl", "2i", 0.2848, 0.9067, 0.2725], ["Cl", "2i", 0.2406, 0.3602, 0.4926], ["Cl", "2i", 0.2386, 0.4525, 0.0646]], "relaxed_in": "r²SCAN+rVV10", "starting_structure": "a calculated one from the Alexandria database"}, "ground_state": {"method": "r²SCAN+rVV10", "program": "dft", "energy_above_hull_meV_per_atom": 107}, "notes_on_the_results": {"notes": ["By their coarse meshes of k-points, the list's energies can be several meV off.", "The lowest orders that were compared lie within 1 meV per magnetic atom of each other, so in this method the crystal would order only below about 10 K, if at all, unless other pairs of spins couple more strongly.", "The crystal's relaxation moved far from the starting structure.", "The magnetic order is undecided, since the lowest states are too close to rank with confidence. One of them has opposed spins and no net moment, and the values are for another.", "This is the lowest state found from 12 collinear starts. The list's distances and energies, per Np, are from rougher runs with fewer k-points, on the structure relaxed from parallel spins. With the full k-points, and relaxed only where that promised a gain, the best other state lies within 0.1 meV per Np of it. The list leaves out further states, from −0.2 up."]}}